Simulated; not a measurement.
{"formula": "Sc5HfAl6", "space_group": "Immm", "property": "Bader charges", "method": {"name": "r²SCAN, with Bader's analysis of the density", "program": "our DFT code", "known_error": "In our tests on over 100 crystals, our DFT code's and VASP's mean charges of an element differed by 0.01 e in the median, and by about 0.3 e at most, in perchlorates, where our DFT code's match a calculation with all the electrons."}, "notes": ["Sites are numbered by element in the order of the structure's list, and are given only where an element's atoms differ by 0.05 e or more.", "A Bader charge is not an oxidation state: in a salt it's usually smaller, and in an alloy it also counts how the atoms share the space.", "Our own script averages the atoms' charges, and gives any maximum of the density on a bond between two like atoms of a non-metal or metalloid to those atoms.", "Electrons between the atoms, as in an electride, count as an atom's unless the density has a maximum there.", "The values leave out spin–orbit coupling."], "structure": {"cell": {"a": 4.75, "b": 6.742, "c": 14.228}, "sites": [["Sc", "2a", 0, 0, 0], ["Sc", "4i", 0, 0, 0.3355], ["Sc", "4j", 0.5, 0, 0.1683], ["Hf", "2d", 0.5, 0, 0.5], ["Al", "4h", 0, 0.2502, 0.5], ["Al", "8l", 0, 0.249, 0.1662]], "relaxed_in": "r²SCAN", "starting_structure": "a calculated one from the Alexandria database"}, "values": {"mean_charges_e": {"Sc": 1.27, "Hf": 0.54, "Al": -1.15}, "charges_of_unlike_sites_e": {"Al1": -1.09, "Al2": -1.18}, "mean_basin_volumes_Å3": {"Sc": 12.5, "Hf": 19.9, "Al": 24.3}}, "ground_state": {"method": "r²SCAN", "program": "our DFT code", "energy_above_hull_meV_per_atom": 47, "magnetic_order": "none"}, "run_times": {"this_property": ["Our DFT code, r²SCAN single point with Bader charges (12 atoms, 432 k-points): 11 s on 16 vCPUs (AMD EPYC)."]}}